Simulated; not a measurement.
{"formula": "HoTm5N6", "space_group": "C2/m", "property": "effective masses", "method": {"name": "r²SCAN without spin–orbit coupling or phonons, as the bare bands' conductivity masses, averaged over each edge's carriers at 300 K", "program": "Our DFT code and BoltzTraP2 26.3.1"}, "notes": ["A carrier's mass is the harmonic mean over directions.", "The distance to the next band is the least at one k-point, among the states within 0.1 eV of the edge.", "Real 4f levels, which are left out, can lie within the gap, and then take the place of a band edge.", "Coordinates of k are in the reciprocal axes of the conventional cell.", "The remaining notes are on the crystal's structure and ground state.", "Ho and Tm are calculated as trivalent, with their 4f electrons held in the core, so those moments and levels are left out. Their PAW files are pslibrary's, regenerated with an added f projector that was set by agreement with VASP.", "Tm's empty 4f level may really lie below the conduction band, and narrow the gap."], "caution": "Some of these results are doubtful; see the notes after them.", "values": {"electron_mass_mₑ": 0.2, "electron_density_of_states_mass_mₑ": 0.59, "effective_density_of_conduction_states_at_300_K_per_cm3": 1.1e+19, "conduction_bottom_at": "zone-boundary point k = (0, 1, 0)", "distance_to_the_next_conduction_band_eV": 1.62, "hole_mass_mₑ": 0.47, "hole_masses_by_direction_mₑ": {"along [10−1]": 0.47, "along [101]": 0.48, "along b": 0.48}, "hole_density_of_states_mass_mₑ": 1.1, "effective_density_of_valence_states_at_300_K_per_cm3": 3.1e+19, "valence_top_at": "Γ", "distance_to_the_next_valence_band_eV": 0.0}, "structure": {"cell": {"a": 5.872, "b": 10.171, "c": 5.872, "beta": 109.47}, "sites": [["Ho", "2a", 0, 0, 0], ["Tm", "2d", 0, 0.5, 0.5], ["Tm", "4g", 0, 0.3333, 0], ["Tm", "4h", 0, 0.167, 0.5], ["N", "4i", 0.2515, 0, 0.749], ["N", "8j", 0.2488, 0.3324, 0.7491]], "relaxed_in": "r²SCAN", "starting_structure": "a calculated one from the Alexandria database"}, "ground_state": {"method": "r²SCAN", "program": "our DFT code", "energy_above_hull_meV_per_atom": 4, "magnetic_order_without_4f_moments": "none"}, "notes_on_the_results": {"notes": ["Three bands meet at the valence top, to within 5 meV.", "HSE06 puts the conduction bottom at zone-boundary point k = (0.5, 0.5, −0.5), so the electrons' masses may differ from these.", "The gap of these bands, 0.49 eV, is well under HSE06's, 0.98, so a light band's mass is probably too light.", "The remaining notes are on the crystal's structure and ground state.", "In r²SCAN, a gap as narrow as this crystal's is often half the real one, or less."], "on_the_method": {"known_error": "These bands' gap is far from HSE06's, which our tests don't cover, and a light band's mass can then be off by a factor of two or more."}}, "run_times": {"this_property": ["Our DFT code, r²SCAN single point with band energies, 5 runs (12 atoms, 135 k-points): from 11 s (bands at 94 k-points) to 25 s (bands at 320 k-points) on 16 vCPUs (Intel Xeon), summing to 98 s.", "BoltzTraP2, band interpolation and Boltzmann transport (12 atoms, 4 bands, 613 irreducible k-points): 9 s on 4 vCPUs (AMD EPYC).", "Together these used 27 vCPU-minutes."]}}